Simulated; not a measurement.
{"layers_of": "Cp", "formula": "C5H5", "series": "Only the coverage changes.", "abbreviations": {"Cp": "cyclopentadienyl, C5H5"}, "face": "MnP-type RhSi(011)", "about": "Part of a network of reactions for the thermal atomic layer deposition of RhSi on itself. The slab was cut from the crystal at rev-vdW-DF2's lattice (a = 5.570, b = 3.107, c = 6.393 Å), and is 7.0 Å thick, with its lowest 50% of atoms held and Si outermost. In rev-vdW-DF2 it had the lowest surface energy of 38 endings of 9 low-index faces that aren't polar, each in its smallest cell, at chemical potentials midway between those of the film's equilibria with its two neighbouring solids. In rev-vdW-DF2's tests of this slab with Cl, CO and an adatom, a finer k-mesh than the energies' moved an energy of adsorption by up to 0.02 eV (1.2%), and more held layers by 0.05 eV (3.8%), where the percentages are of those energies' mean size. The film is taken to be this form of the crystal, though it may grow in another, or be amorphous.", "method": "Plane-wave PAW DFT in our DFT code. rev-vdW-DF2 made the structures and vibrations, from starts that learned potentials proposed, and r²SCAN+rVV10, optB88-vdW and RPBE are single points on those structures. optB88-vdW is close kin to rev-vdW-DF2, so their agreement shows little. RPBE has no dispersion, so it binds large fragments too weakly, to the slab and to each other. A star marks what is adsorbed. Energies are electronic, with no zero-point energy unless they say so. PET-MAD ran with D3 dispersion. The slab is Rh48Si48, with its lowest 48 atoms held, in a cell of 1.58 nm² by 25 Å, with a dipole correction. Its k-mesh is 2×2 shifted for structures and 2×2 shifted for energies, which are extrapolated from a Gaussian smearing of 0.2 eV. Each energy had a search for lower electronic states. rev-vdW-DF2's also tested for a magnet, and the other methods have spin only where it found one. Each layer is the lowest that was found with every copy whole and touching the slab, and with no atom of the slab over about 1.8 Å from its site. It has to repeat with the cell, so an order that doesn't fit is missed. Copies may not come within bonding distance, of about 1.25 single bonds, except by metal, Si or B atoms, or as bare P. Nothing here tests a layer against breaking up, or against a compound of the film. The cell holds only a few copies, and some counts can't pack evenly in it. So where the binding jumps, and by how much, depends on the cell as well as on the ligand. ", "known_errors": ["Against 9 binding energies of H, O and small molecules on Ru, Rh and Ir, derived from measurements, the mean absolute error was 0.33 eV (29% of the mean size) in rev-vdW-DF2, 0.49 (43%) in r²SCAN+rVV10, 0.33 (29%) in optB88-vdW and 0.29 (25%) in RPBE. In rev-vdW-DF2, all of them were too strong. RPBE's error is mostly that of NH₃ and two alkanes, which it binds too weakly or not at all. In rev-vdW-DF2, 7 differences between them of over 0.2 eV (0.61 on average) were 25% off, and 100% had the right sign. So rev-vdW-DF2 missed our pass mark (0.2 eV and 25%, with differences under 50% off and 85% right in sign). Trends between faces are barely tested. No measured case had a halogen, a precursor or a large ligand, or was on Mo or a compound.", "Against the 7 densest layers seen in vacuum on Ru and Rh, the mean absolute error was 0.10 of a layer (17% of the mean size) in rev-vdW-DF2, 0.14 (23%) in r²SCAN+rVV10, 0.10 (17%) in optB88-vdW and 0.08 (14%) in RPBE. Ours end where one more molecule binds by under 30 kT, partly at assumed temperatures, and Cl's and Br's were 56% and 31% too dense in rev-vdW-DF2, though slow sticking may limit the measured ones. Against 2 measured falls of binding with coverage on Ru, the mean absolute error was 0.18 eV (41% of the mean size) in rev-vdW-DF2, 0.15 (34%) in r²SCAN+rVV10, 0.18 (40%) in optB88-vdW and 0.07 (16%) in RPBE. So rev-vdW-DF2 met our pass mark (20% in the layers, and 0.2 eV and 50% in the falls). No measured case was of a large ligand, or on Mo or a compound.", "For 42 random fragments and faces, a search twice as long from another seed differed by 0.010 eV a copy on average over 216 counts (4% of their mean change with coverage), and 0.24 at worst, where no atom of the slab had moved by over 0.8 Å. Where one had, it was 0.037 eV a copy on average over 69 counts (11% of their mean change with coverage), and 0.23 at worst.", "In 54 random cases with no spin in the narrower cells, VASP's r²SCAN+rVV10 gave the changes in a copy's mean energy with coverage within 0.011 eV of this program's on average (2.4% of their mean size), and 0.05 eV at worst."], "search": "At each count the learned potential PET-MAD began 48 to 96 relaxations, of ordered and random arrangements and of changes to the lowest. Another learned potential also ranked the lowest, with short anneals. DFT relaxed up to 4 of each count, and a lower one may exist.", "reaction": "5 CH4(g) → (Cp)* + 7.5 H2(g)", "how_to_read": "A further copy's energy is the mean for those added since the row before. Structures have z from the clean slab's highest atom, and leave out H. Distances between copies leave out H.", "clean_face_in_rev-vdW-DF2": {"sides_Å": [[13.22, 0.0], [-5.57, 11.98]], "repeats_of_its_smallest_cell": 4, "work_function_eV": 4.84, "highest_atoms_Å": "Si 11.71 0.80 -1.38; Si 7.02 3.80 -1.38; Si -2.37 9.79 -1.38; Si 2.32 6.80 -1.38; Si 4.75 9.46 -1.38; Si 5.62 0.48 -1.38; Si 9.45 6.47 -1.38; Si 0.93 3.47 -1.38; Rh 2.45 9.17 -0.78; Rh 3.32 0.18 -0.78; Rh 7.15 6.17 -0.78; Rh -1.38 3.18 -0.78; Rh 7.72 1.59 -0.78; Rh 3.02 4.59 -0.78; Rh 6.85 10.58 -0.78; Rh -1.67 7.58 -0.78; Rh 4.15 11.64 -0.54; Rh 5.02 2.65 -0.54; Rh 8.85 8.64 -0.54; Rh 0.33 5.65 -0.54; Rh 4.55 7.17 -0.54; Rh -0.15 10.17 -0.54; Rh 9.24 4.18 -0.54; Rh 0.72 1.18 -0.54; Si 9.94 1.96 0.00; Si 5.25 4.96 0.00; Si -4.14 10.95 0.00; Si 0.55 7.96 0.00; Si 1.85 11.34 0.00; Si 2.72 2.35 0.00; Si 6.54 8.35 0.00; Si -1.97 5.35 0.00"}, "layers": [{"copies": 1, "per_nm²": 0.6, "each_further_copy_eV": {"rev-vdW-DF2": 5.0, "r²SCAN+rVV10": 5.64, "optB88-vdW": 4.95, "RPBE": 6.45, "range": "1.50 eV, 27% of their mean size (0.69 eV without RPBE)", "signs": "agree"}, "in_rev-vdW-DF2": {"copies_by_their_bonds": {"C to 1 Si": 1}, "bonds_to_the_slab_Å": {"C–Si": "2.00"}, "mean_bader_charge_e": -0.48, "work_function_eV": 4.55, "largest_move_of_a_slab_atom_Å": 0.22, "structure_Å": "C 9.60 9.00 1.86; C 8.51 8.20 2.22; C 7.47 9.05 2.76; C 7.90 10.36 2.73; C 9.24 10.42 2.13"}}, {"copies": 2, "per_nm²": 1.3, "each_further_copy_eV": {"rev-vdW-DF2": 5.23, "r²SCAN+rVV10": 5.85, "optB88-vdW": 5.19, "RPBE": 6.73, "range": "1.54 eV, 27% of their mean size (0.66 eV without RPBE)", "signs": "agree"}, "mean_of_all_copies_eV": {"rev-vdW-DF2": 5.11, "r²SCAN+rVV10": 5.74, "optB88-vdW": 5.07, "RPBE": 6.59}, "in_rev-vdW-DF2": {"copies_by_their_bonds": {"C to 1 Rh; C to 1 Si (×2)": 1, "C to 1 Si": 1}, "bonds_to_the_slab_Å": {"C–Rh": "2.23", "C–Si": "1.93 to 2.01"}, "to_the_nearest_other_copy_Å": "4.42", "mean_bader_charge_e": -0.84, "work_function_eV": 4.4, "largest_move_of_a_slab_atom_Å": 0.2, "structure_Å": "C 8.71 9.54 2.68; C 7.73 8.61 2.69; C 6.52 9.07 1.95; C 6.86 10.50 1.50; C 8.31 10.77 1.95; C 1.05 6.03 1.88; C -0.05 5.26 2.26; C -1.07 6.14 2.77; C -0.62 7.43 2.72; C 0.72 7.45 2.12"}}, {"copies": 3, "per_nm²": 1.9, "each_further_copy_eV": {"rev-vdW-DF2": 5.23, "r²SCAN+rVV10": 5.89, "optB88-vdW": 5.16, "RPBE": 6.78, "range": "1.62 eV, 28% of their mean size (0.73 eV without RPBE)", "signs": "agree"}, "mean_of_all_copies_eV": {"rev-vdW-DF2": 5.15, "r²SCAN+rVV10": 5.79, "optB88-vdW": 5.1, "RPBE": 6.65}, "in_rev-vdW-DF2": {"copies_by_their_bonds": {"C to 1 Rh; C to 1 Si (×2)": 2, "C to 1 Si": 1}, "bonds_to_the_slab_Å": {"C–Rh": "2.21 to 2.22", "C–Si": "1.94 to 2.01"}, "to_the_nearest_other_copy_Å": "4.04 to 4.24", "mean_bader_charge_e": -0.97, "work_function_eV": 4.29, "largest_move_of_a_slab_atom_Å": 0.21, "structure_Å": "C 8.66 9.60 2.71; C 7.69 8.66 2.72; C 6.49 9.09 1.95; C 6.81 10.51 1.48; C 8.25 10.81 1.96; C -0.13 10.98 1.89; C -0.34 9.66 2.28; C 0.90 9.13 2.81; C 1.86 10.11 2.74; C 1.29 11.31 2.12; C 4.86 3.56 2.70; C 3.88 2.63 2.72; C 2.68 3.08 1.95; C 3.02 4.50 1.49; C 4.46 4.79 1.96"}}, {"copies": 4, "per_nm²": 2.5, "each_further_copy_eV": {"rev-vdW-DF2": 5.09, "r²SCAN+rVV10": 5.79, "optB88-vdW": 4.94, "RPBE": 6.54, "range": "1.60 eV, 29% of their mean size (0.85 eV without RPBE)", "signs": "agree"}, "mean_of_all_copies_eV": {"rev-vdW-DF2": 5.14, "r²SCAN+rVV10": 5.79, "optB88-vdW": 5.06, "RPBE": 6.62}, "in_rev-vdW-DF2": {"copies_by_their_bonds": {"C to 1 Rh; C to 1 Si (×2)": 2, "C to 1 Si": 2}, "bonds_to_the_slab_Å": {"C–Rh": "2.21 to 2.22", "C–Si": "1.94 to 2.02"}, "to_the_nearest_other_copy_Å": "4.10 to 4.13", "mean_bader_charge_e": -0.87, "work_function_eV": 4.3, "largest_move_of_a_slab_atom_Å": 0.21, "structure_Å": "C 8.66 9.60 2.72; C 7.69 8.66 2.72; C 6.49 9.09 1.95; C 6.81 10.52 1.48; C 8.25 10.81 1.95; C -0.11 10.97 1.91; C -0.29 9.64 2.30; C 0.96 9.14 2.82; C 1.90 10.13 2.75; C 1.31 11.32 2.13; C 4.83 3.59 2.74; C 3.85 2.66 2.74; C 2.66 3.09 1.95; C 3.00 4.52 1.48; C 4.44 4.80 1.96; C 10.02 4.23 2.73; C 9.19 3.17 2.40; C 10.02 1.97 2.21; C 11.38 2.39 2.55; C 11.37 3.74 2.83"}}, {"copies": 5, "per_nm²": 3.2, "each_further_copy_eV": {"rev-vdW-DF2": 5.55, "r²SCAN+rVV10": 6.25, "optB88-vdW": 5.32, "RPBE": 7.04, "range": "1.72 eV, 28% of their mean size (0.93 eV without RPBE)", "signs": "agree"}, "mean_of_all_copies_eV": {"rev-vdW-DF2": 5.22, "r²SCAN+rVV10": 5.88, "optB88-vdW": 5.11, "RPBE": 6.71}, "in_rev-vdW-DF2": {"copies_by_their_bonds": {"C to 1 Si": 3, "C to 1 Rh; C to 1 Si": 1, "C to 1 Rh; C to 1 Si (×2)": 1}, "bonds_to_the_slab_Å": {"C–Rh": "2.24 to 2.44", "C–Si": "1.93 to 2.01"}, "to_the_nearest_other_copy_Å": "3.29 to 3.69", "mean_bader_charge_e": -0.7, "work_function_eV": 4.4, "largest_move_of_a_slab_atom_Å": 0.27, "structure_Å": "C 5.40 4.61 2.19; C 4.60 5.61 2.95; C 5.43 6.32 3.77; C 6.79 5.82 3.61; C 6.79 4.82 2.68; C 0.79 6.15 2.25; C -0.42 5.84 2.82; C -1.12 7.05 3.14; C -0.34 8.12 2.78; C 0.88 7.62 2.14; C 3.13 1.75 3.08; C 2.42 2.66 2.14; C 0.98 2.48 2.49; C 0.88 1.56 3.49; C 2.21 1.12 3.86; C 9.59 8.98 1.72; C 8.52 8.14 2.05; C 7.47 8.94 2.64; C 7.88 10.25 2.67; C 9.21 10.37 2.07; C 9.62 0.48 2.63; C 8.64 -0.45 2.64; C 7.42 0.02 1.95; C 7.74 1.46 1.51; C 9.19 1.73 1.95"}}, {"copies": 6, "per_nm²": 3.8, "each_further_copy_eV": {"rev-vdW-DF2": 5.78, "r²SCAN+rVV10": 6.44, "optB88-vdW": 5.55, "RPBE": 7.41, "range": "1.86 eV, 30% of their mean size (0.89 eV without RPBE)", "signs": "agree"}, "mean_of_all_copies_eV": {"rev-vdW-DF2": 5.31, "r²SCAN+rVV10": 5.98, "optB88-vdW": 5.19, "RPBE": 6.82}, "in_rev-vdW-DF2": {"copies_by_their_bonds": {"C to 1 Si": 4, "C to 1 Rh; C to 1 Si": 1, "C to 1 Rh; C to 1 Si (×2)": 1}, "bonds_to_the_slab_Å": {"C–Rh": "2.23 to 2.44", "C–Si": "1.94 to 2.00"}, "to_the_nearest_other_copy_Å": "3.28 to 3.31", "mean_bader_charge_e": -0.68, "work_function_eV": 4.44, "largest_move_of_a_slab_atom_Å": 0.27, "structure_Å": "C 12.22 4.50 3.92; C 10.78 4.53 4.11; C 10.22 5.24 3.09; C 11.28 5.72 2.18; C 12.54 5.20 2.80; C 2.54 2.57 2.15; C 3.51 1.77 2.95; C 2.83 1.05 3.88; C 1.41 1.32 3.74; C 1.22 2.19 2.71; C 5.21 4.75 2.17; C 4.36 5.84 2.71; C 5.12 6.62 3.53; C 6.46 6.08 3.59; C 6.53 4.98 2.78; C 9.69 8.97 1.68; C 8.60 8.18 2.06; C 7.64 9.02 2.72; C 8.12 10.30 2.76; C 9.40 10.37 2.06; C 0.22 9.13 2.67; C 0.64 10.42 2.63; C 1.94 10.55 1.93; C 2.31 9.12 1.51; C 1.16 8.23 1.96; C 9.24 1.79 3.10; C 10.37 1.82 2.14; C 11.07 0.53 2.38; C 10.42 -0.16 3.36; C 9.29 0.63 3.81"}}, {"copies": 8, "per_nm²": 5.1, "each_further_copy_eV": {"rev-vdW-DF2": 6.18, "r²SCAN+rVV10": 6.89, "optB88-vdW": 6.11, "RPBE": 8.42, "range": "2.31 eV, 33% of their mean size (0.78 eV without RPBE)", "signs": "agree"}, "mean_of_all_copies_eV": {"rev-vdW-DF2": 5.53, "r²SCAN+rVV10": 6.21, "optB88-vdW": 5.42, "RPBE": 7.22}, "in_rev-vdW-DF2": {"copies_by_their_bonds": {"C to 1 Si": 6, "C to 1 Rh (×3); C to 1 Si": 2}, "bonds_to_the_slab_Å": {"C–Rh": "2.24 to 2.50", "C–Si": "1.95 to 1.98"}, "to_the_nearest_other_copy_Å": "3.09 to 3.29", "mean_bader_charge_e": -0.6, "work_function_eV": 4.24, "largest_move_of_a_slab_atom_Å": 0.36, "structure_Å": "C 6.39 9.45 4.24; C 6.62 8.42 3.38; C 5.81 8.62 2.14; C 5.12 9.92 2.40; C 5.47 10.38 3.63; C 2.54 3.48 4.23; C 2.78 2.45 3.38; C 1.97 2.64 2.13; C 1.27 3.93 2.39; C 1.61 4.40 3.62; C -3.34 10.89 4.30; C -4.38 11.91 4.27; C -5.03 11.84 3.08; C -4.47 10.73 2.27; C -3.37 10.19 3.13; C 6.04 4.91 4.30; C 5.00 5.92 4.27; C 4.35 5.85 3.07; C 4.93 4.73 2.27; C 6.02 4.21 3.14; C 4.25 0.03 1.45; C 5.21 -1.08 1.50; C 6.56 -0.49 1.79; C 6.36 0.95 1.82; C 5.03 1.26 1.62; C 1.48 8.89 3.96; C 0.23 8.18 4.19; C -0.02 7.36 3.13; C 1.06 7.53 2.12; C 1.98 8.51 2.75; C 10.46 1.53 2.12; C 9.36 1.28 3.08; C 9.53 2.10 4.17; C 10.75 2.87 3.99; C 11.31 2.53 2.79; C 10.20 6.95 1.81; C 10.41 5.51 1.79; C 9.05 4.92 1.50; C 8.09 6.02 1.45; C 8.87 7.25 1.61"}}, {"copies": 9, "per_nm²": 5.7, "each_further_copy_eV": {"rev-vdW-DF2": 9.84, "r²SCAN+rVV10": 10.57, "optB88-vdW": 9.55, "RPBE": 11.89, "range": "2.34 eV, 22% of their mean size (1.02 eV without RPBE)", "signs": "agree"}, "mean_of_all_copies_eV": {"rev-vdW-DF2": 6.01, "r²SCAN+rVV10": 6.69, "optB88-vdW": 5.88, "RPBE": 7.74}, "in_rev-vdW-DF2": {"copies_by_their_bonds": {"C to 1 Si": 7, "C to 2 Rh; H to 1 Rh": 1, "C to 1 Rh; C to 1 Si; C to 2 Rh and 1 Si": 1}, "bonds_to_the_slab_Å": {"C–Rh": "2.25 to 2.46", "C–Si": "1.92 to 2.26", "H–Rh": "1.84"}, "to_the_nearest_other_copy_Å": "2.80 to 3.24", "mean_bader_charge_e": -0.56, "work_function_eV": 4.25, "largest_move_of_a_slab_atom_Å": 0.4, "structure_Å": "C 0.83 8.05 2.24; C 0.97 6.84 3.11; C 0.40 7.10 4.32; C -0.14 8.44 4.32; C 0.08 9.01 3.10; C 7.92 4.89 1.30; C 7.31 3.71 1.97; C 7.13 4.02 3.29; C 7.48 5.39 3.51; C 7.94 5.92 2.33; C 3.65 7.02 1.70; C 4.32 6.96 2.94; C 4.70 5.66 3.19; C 4.33 4.82 2.09; C 3.45 5.67 1.22; C 7.00 8.67 3.43; C 6.31 9.21 4.47; C 5.20 9.99 3.94; C 5.20 9.89 2.58; C 6.40 9.12 2.14; C 10.60 1.78 4.39; C 9.68 1.70 3.39; C 10.39 1.37 2.11; C 11.83 1.38 2.50; C 11.93 1.59 3.84; C 2.92 2.87 4.27; C 1.76 3.67 3.92; C 1.34 3.33 2.67; C 2.22 2.25 2.14; C 3.23 2.06 3.22; C 1.57 11.46 4.42; C 0.64 12.49 4.03; C 0.70 12.67 2.67; C 1.77 11.78 2.13; C 2.20 10.98 3.31; C -1.83 5.74 2.11; C -2.37 7.01 2.66; C -2.82 6.77 3.93; C -2.68 5.36 4.22; C -2.13 4.73 3.15; C -3.73 11.44 4.18; C -2.41 11.03 3.74; C -2.49 10.53 2.48; C -3.91 10.52 2.05; C -4.63 11.17 3.19"}}], "denser_layers": "The search stopped once further copies bound over 3.5 eV more weakly than a lone one on PET-MAD. Beyond 8 in the cell further copies bind over 3.5 eV more weakly than a lone one in rev-vdW-DF2, so those rows are forced packings. A real layer may saturate well before that.", "whether_the_methods_agree_on_further_copies": {"margin_eV": 0.05, "on_each_member's_sign": {"agree": 8, "disagree": 0}, "on_each_pair's_order": {"agree": 26, "disagree": 0, "too_close_to_tell": 2}}, "run_times": ["a search for a fragment's layers with the learned potential PET-MAD (196 atoms): 4,609 s on 16 vCPUs (AMD EPYC).", "anneals by molecular dynamics, and relaxations with a learned potential, and not DFT, 8 runs (106 to 186 atoms): 100 to 125 s each on one shared H100.", "relaxations with a learned potential, and not DFT, 8 runs (106 to 186 atoms): 1 to 3 s each on one shared H100.", "rev-vdW-DF2 relaxation of a slab in our DFT code, 34 runs (96 to 186 atoms): 34 to 1,033 s each on 16 vCPUs (AMD EPYC, Intel Xeon).", "rev-vdW-DF2 single point on a slab in our DFT code, with a search for lower electronic states, 10 runs (96 to 186 atoms): 30 to 471 s each on 16 vCPUs (AMD EPYC, Intel Xeon).", "r²SCAN+rVV10 single point on a slab in our DFT code, with a search for lower electronic states, 9 runs (96 to 186 atoms): 138 to 253 s each on 16 vCPUs (AMD EPYC).", "optB88-vdW single point on a slab in our DFT code, with a search for lower electronic states, 9 runs (96 to 186 atoms): 26 to 91 s each on 16 vCPUs (AMD EPYC).", "RPBE single point on a slab in our DFT code, with a search for lower electronic states, 9 runs (96 to 186 atoms): 19 to 60 s each on 16 vCPUs (AMD EPYC)."]}